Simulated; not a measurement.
{"material": "amorphous Ge₂₀Sb₁₃Te₆₇", "nominal_atomic_percent": {"Ge": 20.0, "Sb": 13.0, "Te": 67.0}, "how_its_cells_were_made": "A learned potential (a NEP) cooled 6 melts of about 100 atoms (starting temperature 1200 K) at 0.7 to 2.1 K/ps, under 0.3 GPa, and another, PET-MAD, annealed them. VASP, in r²SCAN+rVV10 without spin, then relaxed each glass's atoms and volume at 0 K. The melts were cooled under a load, which was chosen to bring six trial glasses near their measured densities. So fast a quench leaves more disorder than a real glass has, and the composition may really crystallise or unmix.", "remarks": ["Some of these results are doubtful; see the notes after them."], "cell": "Number 1 of 5. One cell's values scatter about the glass's.", "atoms_in_the_cell": {"Ge": 20, "Sb": 12, "Te": 66}, "structure": {"method": "A learned potential's quench, last relaxed in r²SCAN+rVV10 by our DFT code.", "cubic_cell_side_angstrom": 14.845, "positions_angstrom": {"Ge": [[9.22, 1.56, 7.33], [8.64, 1.1, 11.5], [7.88, 12.49, 11.58], [11.4, 11.72, 12.87], [2.3, 4.88, 9.03], [14.64, 9.03, 10.31], [3.45, 6.23, 1.36], [8.49, 14.01, 7.65], [1.18, 13.1, 2.66], [4.92, 11.64, 10.15], [1.25, 0.54, 9.87], [2.42, 9.57, 1.93], [11.49, 7.77, 12.84], [4.38, 12.01, 4.97], [8.15, 9.15, 4.5], [10.79, 3.89, 9.83], [12.71, 12.2, 10.6], [5.48, 7.53, 9.31], [9.04, 11.77, 4.95], [2.89, 0.13, 6.51]], "Sb": [[14.02, 2.4, 4.4], [13.15, 2.58, 0.3], [11.17, 0.3, 3.78], [0.09, 7.31, 14.39], [4.64, 13.08, 14.51], [8.1, 8.64, 11.41], [0.63, 11.75, 7.82], [5.95, 1.37, 4.28], [9.99, 5.44, 4.18], [0.28, 6.4, 3.61], [12.06, 11.53, 2.05], [8.4, 4.48, 13.13]], "Te": [[10.76, 13.09, 6.53], [14.12, 2.4, 10.6], [3.11, 7.41, 3.69], [1.8, 10.95, 4.28], [1.37, 4.05, 5.35], [2.04, 12.03, 0.07], [1.6, 0.45, 13.25], [12.39, 6.13, 14.63], [9.15, 8.72, 7.16], [1.18, 4.97, 0.94], [13.32, 9.62, 12.83], [0.43, 0.48, 7.22], [11.78, 1.67, 8.27], [13.88, 7.62, 6.1], [3.44, 9.27, 10.3], [9.55, 13.03, 2.58], [4.16, 13.91, 11.7], [6.69, 14.15, 9.87], [7.15, 10.54, 7.93], [0.34, 1.42, 1.97], [5.18, 5.51, 11.05], [0.5, 12.4, 10.61], [8.88, 2.42, 4.84], [6.06, 6.75, 13.36], [5.55, 9.61, 5.78], [2.11, 3.11, 12.64], [9.41, 8.96, 13.91], [12.23, 9.62, 5.03], [10.82, 5.89, 6.84], [3.3, 2.55, 9.9], [10.47, 6.91, 10.62], [3.73, 8.23, 14.54], [6.13, 10.72, 12.51], [7.03, 13.48, 5.44], [9.47, 10.93, 10.23], [6.64, 2.33, 12.89], [4.99, 11.11, 2.32], [13.88, 6.35, 10.51], [13.11, 12.94, 14.69], [9.21, 4.41, 1.01], [10.62, 8.24, 3.16], [12.72, 10.27, 8.79], [12.68, 4.42, 2.97], [3.45, 12.71, 7.73], [5.26, 4.36, 1.24], [10.7, 2.91, 12.4], [3.16, 0.0, 3.89], [8.14, 6.07, 7.87], [8.03, 7.04, 1.49], [1.84, 9.1, 8.01], [6.75, 1.04, 1.57], [4.1, 6.03, 7.54], [4.59, 1.94, 7.23], [4.13, 0.9, 0.53], [7.51, 10.25, 1.9], [13.48, 0.71, 12.74], [7.17, 6.54, 4.16], [4.61, 3.86, 3.9], [8.17, 3.2, 9.12], [11.16, 14.37, 10.03], [14.53, 8.9, 1.86], [14.8, 4.87, 7.76], [9.11, 13.86, 13.37], [1.76, 6.15, 11.24], [13.37, 13.12, 3.98], [10.84, 1.17, 1.03]]}}, "density": {"method": "The volume that VASP's r²SCAN+rVV10 gave after the learned potential's quench.", "known_error": "It was about 4% under the measured density in 32 chalcogenide glasses and films.", "g_per_cm3": 5.75}, "thermal_conductivity": {"method": "Calculated by the harmonic theory of Allen and Feldman, in r²SCAN+rVV10 without spin, by our plane-wave PAW DFT code. That relaxed the cell's atoms again at its volume, to 0.003 eV/Å, and found its force constants by perturbation theory, at 300 eV and Γ. They were interpolated to 4×4×4 wavevectors. The long-ranged forces of the Born charges are left out in this cell, where the filled and empty levels at that k-point, which may be a defect's, lie within 0.5 eV, and the levels there are smeared by 0.05 eV. A mode's diffusivity sums its couplings to the others by the heat flux, and we gave that sum's delta function a Gaussian's standard deviation of 0.28 meV, which is four spacings of the lower half of the modes. The modes have Bose–Einstein statistics, and the structure is frozen at every temperature. Anharmonicity, the long free paths of sound waves, any electrons' heat and a film's interfaces are left out.", "known_error": "It usually reads low, and it failed its check on changes. For about 35 chalcogenide glasses and films at room temperature, it gave a median of about 0.75 of the measured value, and 0.6 to 1.15 for eight in ten. Most bulk selenides read about 0.7, as did Ge₂Sb₂Te₅, the best-measured film, while one laboratory's films and two Te-rich glasses mostly read high. It followed the changes among bulk Ge–Ga–Se glasses, but among like tellurides it did worse than assuming none. Other temperatures are unchecked, and many such glasses soften or crystallise below 600 K.", "at_300_k_w_per_m_k": 0.163, "along_x_y_and_z_at_300_k_w_per_m_k": [0.156, 0.18, 0.151], "by_temperature_w_per_m_k": {"100 K": 0.153, "150 K": 0.159, "200 K": 0.161, "250 K": 0.162, "300 K": 0.163, "400 K": 0.163, "500 K": 0.164, "600 K": 0.164}}, "notes_on_the_results": {"remarks": ["2 of the 6 melts showed Bragg peaks at first, and ended amorphous only when cooled again, faster.", "1 of the 6 melts ended with crystallites or stacked layers, and is left out."]}, "run_times": ["r²SCAN+rVV10 relaxation, perturbation theory and Allen–Feldman sums in our DFT code (98 atoms): 959 s on 16 vCPUs (AMD EPYC)."]}